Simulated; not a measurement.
{"formula": "ZnFeTi(PO4)3", "space_group": "R3c", "property": "magnetic ground state among collinear orders", "method": {"name": "r²SCAN+U (U = 2.5 eV on Fe and 1.4 eV on Ti)", "program": "dft", "known_error": "On oxides and halides with a U in our tests, it told rightly whether a magnet has a net moment or is an antiferromagnet in 158 of 184, missed measured ordered moments by 0.3 μB on average, and gave an order to 10 of 11 that really have none. Its competing phases and elements may have used one too. Put on one zero, their energies agreed within 0.13 meV per atom in nine of ten, but about one magnetic run in fifty ended in another state."}, "notes": ["The moments are spins alone, and a site's is that within a sphere whose radius is about 0.4 of its atom's shortest bond.", "A label such as O3 counts that element's sites, in the structure's order.", "In our tests on oxides, the gap in r²SCAN with a U missed measured ones by 0.5 eV on average, and was about as often too wide as too narrow."], "caution": "Some of these results are doubtful; see the notes after them.", "structure": {"cell": {"a": 8.553, "c": 20.529}, "sites": [["Zn", "6a", 0, 0, -0.0002], ["Fe", "6a", 0, 0, 0.1417], ["Ti", "6a", 0, 0, 0.3533], ["P", "18b", 0.0386, 0.3708, 0.4131], ["O", "18b", 0.0029, 0.1912, 0.8076], ["O", "18b", 0.0179, 0.1811, 0.4222], ["O", "18b", 0.1437, 0.4635, 0.3527], ["O", "18b", 0.1664, 0.4828, 0.7396]], "relaxed_in": "r²SCAN+U (U = 2.5 eV on Fe and 1.4 eV on Ti)", "starting_structure": "a calculated one from the Materials Project"}, "values": {"magnetic_order": "antiferromagnetic", "kind_of_order_is_decided_in_this_method": true, "net_moment_μB_per_formula_unit": 0.0, "site_moments_μB": {"Fe": [4.0, -4.0], "O3": [0.08, -0.08], "O4": [0.05, -0.05]}, "list_of_orders": [{"order": "the ground state's order (spins opposed in all of the Fe–Fe pairs at 6.01 Å)", "energy_meV_per_magnetic_atom": -17.2}, {"order": "spins opposed in 2/3 of the Fe–Fe pairs at 6.01 Å", "energy_meV_per_magnetic_atom": -11.5}, {"order": "spins opposed in half of the Fe–Fe pairs at 6.01 Å", "energy_meV_per_magnetic_atom": -8.7}, {"order": "spins opposed in 1/3 of the Fe–Fe pairs at 6.01 Å", "energy_meV_per_magnetic_atom": -5.8}, {"order": "parallel spins", "energy_meV_per_magnetic_atom": 0}]}, "ground_state": {"method": "r²SCAN+U", "program": "dft", "energy_above_hull_meV_per_atom": 9}, "notes_on_the_results": {"notes": ["By their coarse meshes of k-points, the list's energies can be several meV off.", "Spins are opposed in all of the Fe–Fe pairs at 6.01 Å and in none at 8.44 Å. The spins form alternating (101) layers, 3.5 Å apart. With its spins parallel, the net moment is 5.00 μB per formula unit, which counts the spin outside the spheres too.", "This is the lowest state found from six collinear starts. The list's distances and energies, per Fe, are from rougher runs with fewer k-points, on the structure relaxed from parallel spins. With the full k-points, and relaxed only where that promised a gain, this state lies 17.2 meV per Fe below parallel spins. Relaxing this order promised next to no gain, so its structure is the one to which the parallel start relaxed. The list leaves out the state without moments, which lies at +3153."]}}